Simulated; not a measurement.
{"formula": "Ra2In2O5", "space_group": "Ima2", "property": "point defect", "of": {"defect": "O vacancy", "site": ["O", "8c", 0.0064, 0.7459, 0.2497]}, "method": {"name": "HSE06 supercell at one k-point, with the atoms held where r²SCAN left them after a search in PBEsol, and corrected for its size", "program": "VASP 6.6.1, with our DFT code for the band gap and the permittivities, and pydefect 0.10.1 for the correction", "known_error": "Seven anion vacancies' levels were 0.5 eV from measured ones on average."}, "notes": ["VASP then ran HSE06 on three of the defect's structures and on the perfect cell, with the atoms held. Those are the states that were stable in r²SCAN or might become so, and the hybrid hasn't tested any other charge. The valence-band top is the perfect cell's highest level, moved by r²SCAN's step from its k-point to the true top, and the gap of 1.9 eV is HSE06's by our DFT code. These values leave out spin–orbit coupling, which hardly changes the ground state's gap.", "A shallow level's depth isn't the hybrid's own, since the model takes its mass and permittivity from the study in r²SCAN.", "The remaining notes are on the crystal's structure and ground state.", "Nearly all the compounds of Ra from which the hull is built are copies of like elements' compounds, so a missing competing phase is likelier than usual.", "The gap of an oxide of Zn, Cd, In or tetravalent Sn in r²SCAN is often half the real one."], "caution": "Some of these results are doubtful; see the notes after them.", "structure": {"cell": {"a": 16.945, "b": 6.203, "c": 6.092}, "sites": [["Ra", "8c", 0.1112, 0.0101, 0], ["In", "4a", 0, 0, 0.4961], ["In", "4b", 0.25, 0.5599, 0.0163], ["O", "4b", 0.25, 0.6521, 0.3433], ["O", "8c", 0.0064, 0.7459, 0.2497], ["O", "8c", 0.1366, 0.0491, 0.4784]], "relaxed_in": "r²SCAN", "starting_structure": "a guess, made by putting other elements into another crystal's structure, with its cell estimated from like compounds, by learned potentials and a fit to DFT's volumes"}, "values": {"host_band_gap_eV": 1.89, "stable_charges": [2, 1, 0], "further_charges_may_be_stable": true, "transition_levels": [{"charges": "+2/+1", "above_valence_band_eV": 1.83, "below_conduction_band_eV": 0.06, "kind": "shallow donor"}, {"charges": "+1/0", "above_valence_band_eV": 1.87, "below_conduction_band_eV": 0.01, "kind": "shallow donor"}]}, "ground_state": {"method": "r²SCAN", "program": "our DFT code", "energy_above_hull_meV_per_atom": 10, "magnetic_order": "none"}, "notes_on_the_results": {"notes": ["Charges from +2 to 0 were calculated, in a supercell of 72 atoms whose images lie 9.5 Å apart. There, at one mean-value k-point, away from Γ, VASP relaxed eight defect structures with PBEsol, and then, with r²SCAN, the best at each charge that the defect held. A relaxation stops, often at its first step in the second functional, once it is predicted to gain under 4 meV more in the first or 8 meV in the second, and that gain is counted. One that runs out of steps may have up to 50 meV left. The size correction (after Kumagai and Oba) uses a static permittivity of 13.5 to 16.4 by axis. Of three sites it is on the one that is lowest at a charge of +2, by 0.55 and 1.13 eV in PBEsol. Its other charges were started only there, and on another site its levels may differ.", "As the Fermi level rises through the gap, the defect's charge goes from +2 to +1, then 0. (+2/+1) is shallow: no deeper state of its electron was found, and a hydrogen-like model with a calculated band mass of 0.23 free-electron masses binds it by roughly 0.059 eV. (+1/0) is shallow: no deeper state of its electron was found, and a hydrogen-like model with a calculated band mass of 0.23 free-electron masses binds it by roughly 0.015 eV. No negative state was found to be stable in the gap.", "Counting from the valence-band top, the study from r²SCAN's energies, in the same gap, has (+2/+1) shallow, about 0.059 eV from the conduction-band bottom by a hydrogen-like model; (+1/0) shallow, about 0.015 eV from the conduction-band bottom by a hydrogen-like model. Not all of that study's levels are settled.", "At a charge of +2, its 2 nearest In (at first 2.18 Å away) move about 0.25 Å outwards.", "No run was made at a negative charge, since the search stops where PBEsol shows no level of the defect's own for more electrons, so such a state isn't ruled out."]}, "run_times": {"this_property": ["Our DFT code, r²SCAN single point (18 atoms, 32 k-points): 44 s on 4 vCPUs (Intel Xeon).", "Our DFT code, HSE06 single point with band energies (18 atoms, 32 k-points, bands at 1 k-point): 2.8 min on 32 vCPUs (Intel Xeon).", "Our DFT code, r²SCAN single point with band energies (18 atoms, 64 k-points, bands at 4 k-points): 84 s on 4 vCPUs (Intel Xeon).", "Our DFT code, r²SCAN DFPT Γ-point phonons, permittivity and Born charges with their ground state (18 atoms, 75 k-points, 192-point k-mesh for the field's response in a reduced basis): 44 min on 16 vCPUs (Intel Xeon).", "pydefect, finite-size charge corrections, 9 runs: 2 to 3 s each on 4 vCPUs, summing to 25 s.", "Its runs, timed or not, include those on the perfect crystal, and the semilocal search for the defect's structures."]}}